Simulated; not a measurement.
{"formula": "Zr4Ni3Cu", "space_group": "Pmm2", "property": "plasma frequency and Fermi velocity", "method": {"name": "r²SCAN", "program": "The DFT code and BoltzTraP2 26.3.1", "known_error": "In our tests on 28 metals, its plasma frequencies missed the measured ones by 13% in the median and were mostly too high, most of all in the magnets Fe and FeSn, at 1.7 and 2.6 times the measured."}, "notes": ["BoltzTraP2 interpolated the bands from 680 irreducible k-points. The sums over the Fermi surface are at 300 K, without spin–orbit coupling. The plasma frequency is Drude's, unscreened. All electrons are taken to have one mean free path λ, which isn't calculated. Correlations that make electrons heavier are left out.", "These are the figures of the magnetic order that is given, and can change much with that order."], "caution": "The crystal's structure or ground state is in some doubt; see the notes after the results.", "structure": {"cell": {"a": 3.28, "b": 4.076, "c": 10.054}, "sites": [["Zr", "1a", 0, 0, 0], ["Zr", "1b", 0, 0.5, 0.2856], ["Zr", "1c", 0.5, 0, 0.505], ["Zr", "1d", 0.5, 0.5, 0.7775], ["Ni", "1a", 0, 0, 0.7232], ["Ni", "1b", 0, 0.5, 0.5588], ["Ni", "1c", 0.5, 0, 0.2227], ["Cu", "1d", 0.5, 0.5, 0.0652]], "relaxed_in": "r²SCAN", "starting_structure": "a calculated one from the Alexandria database"}, "values": {"plasma_frequency_eV": 3.06, "rms_fermi_velocity_1e5_m_per_s": 3.14, "resistivity_times_mean_free_path_1e-16_ohm_m2": 17.8, "lowest_plasma_frequency_eV": 2.59, "highest_plasma_frequency_eV": 3.72, "resistivity_times_mean_free_path_along_best_axis_1e-16_ohm_m2": 12.5, "resistivity_times_mean_free_path_along_worst_axis_1e-16_ohm_m2": 24.7, "spin_polarisation_of_current_percent": -10}, "ground_state": {"method": "r²SCAN", "program": "dft", "energy_above_hull_meV_per_atom": 17, "magnetic_order": "ferromagnetic", "kind_of_order_is_decided_in_this_method": false}, "notes_on_the_results": {"notes": ["The plasma frequency is 3.72 eV along a, 2.73 along b and 2.59 along c, with a root mean square of 3.06.", "The resistivity times λ is 12.5 × 10⁻¹⁶ Ω m² along a, 20.9 along b and 24.7 along c, with a harmonic mean of 17.8.", "The mean plasma frequency is 2.05 eV for the majority spin and 2.26 eV for the minority spin, which add in squares. In these sums the two spins have 0.34 and 0.27 states per eV and atom, with root-mean-square velocities of 2.84 and 3.47 × 10⁵ m/s. With one relaxation time, the current's spin polarisation is 10%, in favour of the minority spin.", "The remaining notes are on the crystal's structure and ground state.", "The magnetic order is undecided, since a rougher run with opposed spins, which are slight within the atomic spheres, ended near or below parallel spins and wasn't followed up. DFT often gives a metal weak moments that the real one lacks, so this one's may not be real."]}, "run_times": {"this_property": ["r²SCAN single point with band energies, 6 runs (8 atoms, 640 k-points, spin-polarised): from 35 s (bands at 340 k-points) to 53 s (bands at 270 k-points) on 16 vCPUs (AMD EPYC), summing to 4.2 min.", "BoltzTraP2, band interpolation and Boltzmann transport, 3 runs (8 atoms, 15 bands): from 4 s (112 irreducible k-points) to 8 s (680 irreducible k-points) on 4 vCPUs (AMD EPYC), summing to 19 s.", "Together these used 68 vCPU-minutes."]}}